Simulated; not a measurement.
{"formula": "NaCuHf2Se5", "space_group": "Cmcm", "property": "spin–orbit splittings at the band edges", "method": {"name": "r²SCAN with spin–orbit coupling", "program": "dft", "known_error": "In our tests on 11 semiconductors with no atom heavier than tellurium, r²SCAN's split-off energies were typically 5% under the measured ones (in Carrier and Wei, arXiv:cond-mat/0403409), while its gaps are usually too narrow, and its spin splittings have had only one test against measurement (Sakano et al., arXiv:1205.3005)."}, "notes": ["The bands, and so the gap, were made self-consistent with spin–orbit coupling, with no atom moved.", "The crystal has an inversion, which with time reversal keeps every level twofold, so no band's spins are split.", "Coordinates of k are in the reciprocal axes of the conventional cell.", "The remaining notes are on the crystal's structure and ground state.", "r²SCAN puts Cu's and Ag's filled d levels too high, so such a compound's gap is typically 0.6 to 1.1 eV too narrow, and can close."], "structure": {"cell": {"a": 3.795, "b": 13.787, "c": 16.299}, "sites": [["Na", "4c", 0, 0.0292, 0.25], ["Cu", "4c", 0, 0.3159, 0.25], ["Hf", "8f", 0, 0.2127, 0.599], ["Se", "4c", 0, 0.7038, 0.25], ["Se", "8f", 0, 0.1576, 0.0586], ["Se", "8f", 0, 0.4181, 0.1307]], "relaxed_in": "r²SCAN", "starting_structure": "a measured one from the Crystallography Open Database"}, "values": {"r²SCAN_gap_without_the_coupling_eV": 0.81, "r²SCAN_gap_with_the_coupling_eV": 0.76, "valence_top_at": "Γ", "conduction_bottom_at": "zone-boundary point k = (0, 1, 0)", "valence_spin_splitting_meV": 0, "valence_spin_splitting_coefficient_α_eV_Å": 0, "conduction_spin_splitting_meV": 0, "conduction_spin_splitting_coefficient_α_eV_Å": 0}, "ground_state": {"method": "r²SCAN", "program": "dft", "energy_above_hull_meV_per_atom": 0, "magnetic_order": "none"}, "notes_on_the_results": {"notes": ["Without the coupling, neither edge is a threefold level that lies clear of the other bands, so no split-off energy is given."]}, "run_times": {"this_property": ["r²SCAN+SOC single point with band energies (18 atoms, 48 k-points, with a search for the band edges over many further k-points): 37 s on 16 vCPUs (AMD EPYC)."]}}